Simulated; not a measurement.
{"material": "amorphous SiO₂/largely crystalline HfO₂ with an oxide layer of 50% Hg and 50% Sc", "family": "dipole layers between amorphous silica and largely crystalline hafnia", "design": {"dopant": "Sc", "codopant": "Hg", "share": 50}, "added_cations_1e14_per_cm2": {"Hg": 3.63, "Sc": 3.63}, "method": "Learned potentials made this structure. NEP89 quenched the two films, and PET-MAD relaxed them, and then, with every mass set to 25 u, melted the middle of the stack at 5000 K, held it at 3200 K for 4.5 ps, cooled it to 1400 K in 9 ps and then to 100 K, and relaxed it. r²SCAN at 500 eV (PAW, Γ point, dipole correction) then relaxed it for up to 12 steps, towards 0.12 eV/Å. Atoms tagged 0 stayed where the potentials put them, and those tagged 2 moved as one body. The undoped stacks' and crystalline oxides' values were calculated beforehand in the DFT code, with the same PAW files. A threshold shift is the vacuum step of a blank, which is the same stack with a layer of HfO₂, less this stack's.", "check_against_measurements": "This method missed its check: for six elements, differences between mean shifts were 0.32 V off, where 0.25 was allowed and predicting no change gives 0.44. That supports a large change's direction, and not its size. The other quantities are unchecked. No measured shift was compared for Hg. Measured with Sc alone, in other stacks: −0.05 V for a whole film of its oxide, with fixed charge taken out (Adachi et al., ECS Transactions 11(4), 157, 2007).", "limits": "There is no silicon channel, gate metal or fixed charge, and the layer was put at the interface by hand. The potentials have no explicit long-range electrostatics. PET-MAD's energies favour large dipoles more than r²SCAN's do, so it probably exaggerates differences between layers. The slab's free faces can set its gap. The melt's height is fixed by an assumed volume for each oxide, which the added thickness mostly repeats.", "note": "This is one small glass. Its step scatters from glass to glass by 0.6 to 1.2 V, depending on the layer, so only the mean of many is a prediction. A state's shares are as the DFT code divides it among the atoms, and another division would give other shares.", "zero_of_the_shifts": "The blank only adds HfO₂ to HfO₂, which should shift nothing, yet its vacuum step lies 0.26 ± 0.05 V from that of the stack with no layer, for an unknown cause. So the zero of these shifts is unsure by about that much, and those from the blank were mostly more negative than the measured ones.", "r2SCAN": {"vacuum_step_hafnia_less_silica_eV": -1.252, "slab_gap_eV": 1.163, "highest_filled_state_shares": {"O": 0.93, "Si": 0.0, "Hf": 0.03, "Sc": 0.04, "Hg": 0.0}, "lowest_empty_state_shares": {"O": 0.28, "Si": 0.02, "Hf": 0.0, "Sc": 0.0, "Hg": 0.7}, "threshold_shift_V": 0.456, "largest_force_left_eV_per_angstrom": 0.261, "dopants": {"Hg": {"effective_coordination_number": 2.65, "oxygen_bond_angstrom": 2.332, "share_of_its_oxygens_on_Si": 0.89, "share_of_its_oxygens_on_Hf": 0.11}, "Sc": {"effective_coordination_number": 4.54, "oxygen_bond_angstrom": 2.042, "share_of_its_oxygens_on_Si": 0.61, "share_of_its_oxygens_on_Hf": 0.39}}, "Si_O_Si_bridges": 42, "oxygens_on_one_Si": 13, "O_O_bonds": 1}, "structure_from_the_learned_potentials": {"cell_angstrom": [10.5, 10.5, 29.0], "elements": "O Si O O Si O O O Si O O O Si Si O O Si O O Si Si Si O O O O O O O Si Si O O Si O Si Si O Si O O O O O O O Si O O Si O Si O Si O Si O O O Si O O O Si O O Si Si O O O O O O Hf O O Hf O Hf O Hf O O Hf O O O O O O Hf O O Hf Hf O O Hf O Hf O O O O O O Hf Hf Hf O Hf O Hf Hf O Hf O O O O Hf O O O Hf Hf O O Hf O O O Hf O O Hf O O O Hf O O O O O Sc Hg O Hg O O O O O Sc O Hg Sc Sc O Hg", "tags": "111010011110011110000000011011011100110100001000111110100110100100001011222122221211212122112121111122112111112221121122112212211222121112221221111111111111111111", "positions_angstrom": [[10.321, 6.466, 13.306], [9.847, 5.953, 14.809], [5.262, 5.413, 9.528], [5.727, 4.44, 7.392], [6.046, 8.365, 11.184], [9.86, 3.636, 5.992], [4.069, 10.345, 7.731], [7.556, 7.988, 10.624], [10.425, 0.656, 11.782], [6.967, 3.776, 9.697], [2.057, 7.375, 12.36], [3.89, 1.062, 5.388], [5.192, 7.603, 6.176], [3.536, 0.515, 14.79], [5.253, 5.237, 18.053], [3.009, 6.215, 9.47], [1.49, 6.72, 9.43], [2.062, 2.992, 5.741], [9.553, 6.292, 6.15], [6.739, 4.906, 8.55], [4.602, 10.347, 6.186], [10.162, 10.208, 6.618], [0.714, 2.523, 7.928], [4.682, 3.587, 5.304], [3.867, 2.398, 7.647], [8.73, 10.354, 17.947], [3.22, 1.1, 9.892], [0.279, 1.008, 5.821], [8.711, 1.995, 9.082], [7.812, 7.945, 9.02], [3.622, 2.554, 6.027], [0.663, 5.999, 10.66], [6.867, 1.277, 16.153], [7.426, 0.472, 12.037], [6.201, 0.14, 6.353], [4.479, 6.776, 9.02], [6.643, 0.263, 14.952], [0.417, 1.446, 10.423], [4.22, 1.172, 8.673], [7.412, 0.784, 13.615], [7.399, 4.626, 5.416], [4.439, 8.884, 5.478], [8.222, 4.952, 7.863], [5.248, 6.187, 5.382], [5.842, 1.468, 9.06], [1.017, 6.368, 7.858], [5.783, 4.693, 5.8], [9.318, 7.638, 8.486], [0.318, 0.555, 16.139], [1.016, 6.044, 12.274], [1.582, 8.302, 9.905], [1.975, 8.818, 11.411], [8.935, 0.047, 11.636], [8.778, 4.847, 6.317], [6.267, 9.951, 11.557], [7.301, 9.563, 6.856], [8.658, 9.953, 6.077], [8.316, 6.593, 15.013], [5.571, 7.622, 12.53], [10.303, 7.266, 7.242], [7.156, 1.867, 11.272], [10.142, 0.188, 8.172], [4.367, 7.405, 7.547], [7.197, 2.188, 9.675], [7.586, 9.566, 8.458], [0.325, 8.695, 6.588], [10.347, 1.604, 8.94], [0.586, 2.57, 6.313], [0.126, 1.743, 12.947], [6.732, 8.081, 6.453], [6.857, 6.705, 8.564], [4.966, 8.028, 9.993], [8.73, 9.362, 21.682], [5.23, 6.639, 21.881], [1.731, 8.113, 23.266], [3.5, 7.926, 19.839], [3.472, 1.717, 23.69], [10.477, 0.277, 22.16], [5.224, 4.11, 21.684], [10.477, 5.526, 22.167], [1.675, 2.426, 18.008], [5.232, 8.112, 23.271], [3.492, 5.285, 19.995], [8.783, 2.401, 18.011], [6.978, 0.275, 22.168], [5.28, 7.7, 18.03], [6.976, 1.715, 23.695], [10.479, 2.714, 19.839], [10.48, 9.408, 23.634], [1.728, 6.638, 21.879], [8.718, 5.261, 18.087], [8.746, 3.808, 19.539], [1.727, 1.389, 21.874], [1.716, 10.415, 18.217], [8.724, 2.862, 23.271], [1.78, 9.027, 19.61], [3.491, 10.488, 20.032], [5.158, 2.463, 18.008], [6.939, 1.288, 18.162], [3.21, 0.769, 16.339], [1.725, 2.861, 23.268], [6.984, 9.408, 23.644], [1.755, 5.33, 18.057], [10.466, 6.855, 16.062], [3.48, 6.969, 23.69], [7.154, 9.265, 15.312], [3.442, 2.758, 19.826], [5.21, 3.827, 19.535], [10.441, 1.25, 18.325], [3.56, 6.53, 18.355], [10.477, 1.714, 23.692], [3.478, 5.526, 22.165], [8.729, 6.639, 21.88], [3.509, 1.289, 18.349], [1.7, 3.853, 19.524], [8.727, 1.392, 21.878], [10.48, 6.401, 18.149], [7.011, 7.946, 19.877], [3.482, 9.411, 23.642], [10.482, 6.966, 23.695], [6.971, 2.755, 19.706], [8.706, 9.142, 19.536], [5.236, 9.36, 21.685], [5.228, 1.388, 21.881], [6.963, 5.248, 20.056], [8.731, 8.113, 23.268], [6.977, 5.524, 22.169], [10.49, 5.25, 19.972], [0.014, 7.945, 19.484], [3.477, 0.275, 22.164], [6.968, 4.157, 23.645], [1.734, 9.36, 21.681], [5.076, 0.21, 14.432], [5.224, 2.863, 23.27], [7.031, 10.496, 19.975], [10.407, 10.484, 20.014], [5.268, 9.13, 19.56], [8.719, 4.112, 21.687], [6.982, 6.965, 23.696], [1.725, 4.11, 21.685], [6.934, 6.482, 18.481], [10.47, 4.157, 23.641], [3.473, 4.16, 23.642], [5.222, 10.474, 18.122], [2.042, 7.909, 17.727], [8.533, 7.734, 17.861], [1.81, 9.525, 16.385], [4.389, 3.942, 10.935], [4.283, 6.904, 14.982], [6.25, 6.563, 14.832], [10.395, 9.716, 15.785], [3.38, 9.428, 11.853], [2.799, 9.552, 14.591], [2.916, 1.765, 13.909], [0.831, 9.824, 11.937], [0.989, 3.157, 13.915], [1.635, 4.63, 12.745], [3.345, 1.495, 11.864], [3.852, 8.094, 13.466], [8.776, 8.523, 16.058], [10.236, 4.391, 14.891], [5.992, 3.914, 13.306]]}, "structure_after_r2SCAN": {"cell_angstrom": [10.5, 10.5, 29.0], "elements": "O Si O O Si O O O Si O O O Si Si O O Si O O Si Si Si O O O O O O O Si Si O O Si O Si Si O Si O O O O O O O Si O O Si O Si O Si O Si O O O Si O O O Si O O Si Si O O O O O O Hf O O Hf O Hf O Hf O O Hf O O O O O O Hf O O Hf Hf O O Hf O Hf O O O O O O Hf Hf Hf O Hf O Hf Hf O Hf O O O O Hf O O O Hf Hf O O Hf O O O Hf O O Hf O O O Hf O O O O O Sc Hg O Hg O O O O O Sc O Hg Sc Sc O Hg", "tags": "111010011110011110000000011011011100110100001000111110100110100100001011222122221211212122112121111122112111112221121122112212211222121112221221111111111111111111", "positions_angstrom": [[10.166, 6.256, 13.182], [9.671, 5.803, 14.694], [5.253, 5.389, 9.57], [5.727, 4.44, 7.392], [6.052, 8.317, 11.135], [9.86, 3.636, 5.992], [4.069, 10.345, 7.731], [7.569, 7.962, 10.604], [10.378, 0.578, 11.77], [6.975, 3.787, 9.724], [1.921, 7.224, 12.362], [3.89, 1.062, 5.388], [5.192, 7.603, 6.176], [3.421, 0.212, 14.69], [5.021, 4.889, 17.876], [3.019, 6.245, 9.489], [1.464, 6.62, 9.432], [2.062, 2.992, 5.741], [9.553, 6.292, 6.15], [6.739, 4.906, 8.55], [4.602, 10.347, 6.186], [10.162, 10.208, 6.618], [0.714, 2.523, 7.928], [4.682, 3.587, 5.304], [3.867, 2.398, 7.647], [8.592, 9.886, 17.671], [3.213, 1.158, 9.884], [0.279, 1.008, 5.821], [8.708, 2.009, 9.082], [7.811, 7.94, 8.997], [3.622, 2.554, 6.027], [0.678, 5.778, 10.614], [6.553, 1.094, 16.004], [7.368, 0.43, 11.986], [6.201, 0.14, 6.353], [4.479, 6.776, 9.02], [6.496, 0.035, 14.823], [0.391, 1.382, 10.429], [4.22, 1.172, 8.673], [7.244, 0.75, 13.558], [7.399, 4.626, 5.416], [4.439, 8.884, 5.478], [8.222, 4.952, 7.863], [5.248, 6.187, 5.382], [5.846, 1.465, 9.034], [1.017, 6.368, 7.858], [5.783, 4.693, 5.8], [9.318, 7.638, 8.486], [0.18, 0.35, 15.985], [0.939, 5.855, 12.24], [1.394, 8.181, 9.934], [1.843, 8.664, 11.419], [8.875, 0.0, 11.615], [8.778, 4.847, 6.317], [6.212, 9.894, 11.535], [7.301, 9.563, 6.856], [8.658, 9.953, 6.077], [8.149, 6.403, 14.886], [5.554, 7.453, 12.402], [10.303, 7.266, 7.242], [7.104, 1.838, 11.247], [10.142, 0.188, 8.172], [4.367, 7.405, 7.547], [7.189, 2.176, 9.654], [7.586, 9.566, 8.458], [0.325, 8.695, 6.588], [10.347, 1.604, 8.94], [0.586, 2.57, 6.313], [0.072, 1.636, 12.955], [6.732, 8.081, 6.453], [6.84, 6.684, 8.564], [4.992, 8.036, 9.933], [8.51, 8.982, 21.513], [5.011, 6.259, 21.712], [1.512, 7.733, 23.098], [3.298, 7.544, 19.709], [3.253, 1.337, 23.522], [10.258, -0.103, 21.992], [5.004, 3.73, 21.515], [10.258, 5.146, 21.998], [1.465, 2.114, 17.829], [5.013, 7.732, 23.102], [3.262, 4.909, 19.817], [8.527, 1.979, 17.898], [6.759, -0.105, 21.999], [5.075, 7.357, 17.857], [6.757, 1.335, 23.527], [10.271, 2.358, 19.662], [10.261, 9.028, 23.465], [1.509, 6.258, 21.71], [8.475, 4.856, 17.905], [8.513, 3.423, 19.389], [1.508, 1.009, 21.706], [1.492, 10.098, 18.069], [8.505, 2.482, 23.103], [1.598, 8.674, 19.44], [3.271, 10.104, 19.862], [4.916, 2.132, 17.862], [6.662, 0.971, 18.053], [3.068, 0.461, 16.214], [1.505, 2.481, 23.099], [6.764, 9.028, 23.475], [1.517, 5.035, 17.89], [10.306, 6.684, 15.943], [3.26, 6.589, 23.522], [7.079, 9.072, 15.131], [3.205, 2.394, 19.688], [4.964, 3.493, 19.386], [10.242, 0.905, 18.166], [3.339, 6.198, 18.202], [10.257, 1.334, 23.523], [3.259, 5.146, 21.997], [8.51, 6.259, 21.711], [3.274, 0.945, 18.236], [1.479, 3.522, 19.356], [8.508, 1.012, 21.709], [10.192, 6.025, 18.004], [6.791, 7.576, 19.725], [3.263, 9.031, 23.473], [10.262, 6.586, 23.526], [6.716, 2.386, 19.576], [8.504, 8.769, 19.376], [5.016, 8.979, 21.517], [5.009, 1.008, 21.713], [6.735, 4.874, 19.88], [8.512, 7.732, 23.099], [6.758, 5.144, 22.0], [10.242, 4.882, 19.795], [-0.16, 7.583, 19.283], [3.258, -0.105, 21.996], [6.748, 3.777, 23.476], [1.515, 8.98, 21.512], [4.94, -0.169, 14.278], [5.005, 2.483, 23.101], [6.858, 10.128, 19.766], [10.162, 10.118, 19.832], [5.057, 8.757, 19.399], [8.499, 3.731, 21.518], [6.763, 6.585, 23.527], [1.505, 3.73, 21.516], [6.708, 6.122, 18.327], [10.251, 3.777, 23.472], [3.254, 3.78, 23.473], [5.005, 10.131, 17.979], [1.981, 7.662, 17.523], [8.327, 7.332, 17.744], [1.618, 9.24, 16.227], [5.216, 4.51, 11.454], [4.179, 6.444, 14.619], [6.157, 6.35, 14.705], [10.25, 9.539, 15.523], [3.302, 9.197, 11.752], [2.648, 9.291, 14.437], [2.957, 1.572, 13.846], [0.779, 9.746, 11.955], [0.861, 3.05, 13.966], [1.59, 4.488, 12.804], [3.206, 1.232, 11.836], [3.799, 7.916, 13.341], [8.655, 8.426, 16.086], [10.046, 4.237, 14.83], [5.312, 3.216, 13.765]]}, "run_times": ["melt and quench of 2 cells with the learned potential PET-MAD, 64 runs (162 atoms): 2,800 to 8,957 s each on 4 vCPUs (AMD EPYC, Intel Xeon).", "r²SCAN relaxation, 122 runs (162 atoms): 133 to 1,452 s each on 16 vCPUs (AMD EPYC, Intel Xeon).", "HSE06 single point, 2 runs (162 atoms): 422 to 810 s each on 16 vCPUs (AMD EPYC, Intel Xeon)."]}